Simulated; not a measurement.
{"series": "The Σ51 (117)[1-10] symmetric tilt boundary in bcc crystals", "what_changes": "the crystal", "about": "These values are gathered from the members' own records, and the series may have further members that aren't given here. A pair of members is compared in the methods that have both. The methods disagree on it if two put it in opposite orders, each by more than any stated margin, and it's otherwise too close to tell if one is within that margin. Signs are counted likewise. A percentage is null where the mean size is within the margin. Agreement between methods doesn't show that they're right.", "quantities": [{"quantity": "the boundary's energy, in J/m²", "methods_and_checks": ["DFT at 0 K in the DFT code, on the lowest form that a search with potentials found, but for any that was set aside. r²SCAN relaxed it, and PBEsol and RPBE are single points, scaled to their own bulk volumes. The parted faces keep the boundary's repeat, with no larger reconstruction, and may keep part of the boundary. This sort missed its lab check, of clean boundaries in metals. The median of three of our higher-energy boundaries stood for a polycrystal. The energies were measured hot, and ours are at 0 K. Works of separation are unchecked."], "members": [{"member": "Mo", "r²SCAN": 2.12, "PBEsol": 2.089, "RPBE": 1.895}, {"member": "W", "r²SCAN": 2.702, "PBEsol": 2.597, "RPBE": 2.407}], "agreement": {"margin": 0.02, "all methods": {"on_each_member's_sign": {"agree": 2, "disagree": 0}, "on_each_pair's_order": {"agree": 1, "disagree": 0}}, "PBEsol against r²SCAN": {"on_each_member's_sign": {"agree": 2, "disagree": 0}, "on_each_pair's_order": {"agree": 1, "disagree": 0}, "mean_difference": -0.068, "mean_absolute_difference_as_percent_of_the_mean_size": 2.8, "mean_absolute_difference_in_changes_between_members_as_percent_of_their_mean_size": 12.7}, "RPBE against r²SCAN": {"on_each_member's_sign": {"agree": 2, "disagree": 0}, "on_each_pair's_order": {"agree": 1, "disagree": 0}, "mean_difference": -0.26, "mean_absolute_difference_as_percent_of_the_mean_size": 10.8, "mean_absolute_difference_in_changes_between_members_as_percent_of_their_mean_size": 12.0}}}, {"quantity": "the work of separation, in J/m²", "methods_and_checks": ["DFT at 0 K in the DFT code, on the lowest form that a search with potentials found, but for any that was set aside. r²SCAN relaxed it, and PBEsol and RPBE are single points, scaled to their own bulk volumes. The parted faces keep the boundary's repeat, with no larger reconstruction, and may keep part of the boundary. This sort missed its lab check, of clean boundaries in metals. The median of three of our higher-energy boundaries stood for a polycrystal. The energies were measured hot, and ours are at 0 K. Works of separation are unchecked."], "members": [{"member": "Mo", "r²SCAN": 4.74, "PBEsol": 5.01, "RPBE": 4.08}, {"member": "W", "r²SCAN": 5.68, "PBEsol": 5.86, "RPBE": 4.94}], "agreement": {"margin": 0.04, "all methods": {"on_each_member's_sign": {"agree": 2, "disagree": 0}, "on_each_pair's_order": {"agree": 1, "disagree": 0}}, "PBEsol against r²SCAN": {"on_each_member's_sign": {"agree": 2, "disagree": 0}, "on_each_pair's_order": {"agree": 1, "disagree": 0}, "mean_difference": 0.225, "mean_absolute_difference_as_percent_of_the_mean_size": 4.3, "mean_absolute_difference_in_changes_between_members_as_percent_of_their_mean_size": 9.6}, "RPBE against r²SCAN": {"on_each_member's_sign": {"agree": 2, "disagree": 0}, "on_each_pair's_order": {"agree": 1, "disagree": 0}, "mean_difference": -0.7, "mean_absolute_difference_as_percent_of_the_mean_size": 13.4, "mean_absolute_difference_in_changes_between_members_as_percent_of_their_mean_size": 8.5}}}, {"quantity": "the excess volume, in Å³/Å²", "methods_and_checks": ["DFT at 0 K in the DFT code, on the lowest form that a search with potentials found, but for any that was set aside. r²SCAN relaxed it, and PBEsol and RPBE are single points, scaled to their own bulk volumes. The parted faces keep the boundary's repeat, with no larger reconstruction, and may keep part of the boundary. This sort missed its lab check, of clean boundaries in metals. The median of three of our higher-energy boundaries stood for a polycrystal. The energies were measured hot, and ours are at 0 K. Works of separation are unchecked."], "members": [{"member": "Mo", "r²SCAN": 0.29}, {"member": "W", "r²SCAN": 0.32}]}]}